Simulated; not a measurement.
{"formula": "W3NiRh4", "space_group": "I4/mmm", "property": "orbital make-up of the electronic states", "method": {"name": "r²SCAN, with Löwdin's projections of the states", "program": "our DFT code", "known_error": "In our tests on 61 crystals, our DFT code and VASP agreed within 0.05 eV on a centre and 1 point on a share nine times in ten, but another choice of orbitals often changes a share by 10 to 60% of itself, and typically moves a centre by 0.1 eV, or by 0.3 for an early metal's d and 0.7 for a metal's p."}, "notes": ["Our DFT code projects the states on free atoms' orbitals, made orthogonal by Löwdin's method, and our own script averages over energy, so counts and shares are approximate.", "A shell's centre is the mean energy of the middle 80% of its filled states, over all its element's atoms, and its marks are the means around their 10% and 90% points. Its count includes its share of the bonds, so a formally empty shell has one too.", "Energies are from the Fermi level, and states are counted down to −12 eV, or −17 for W 5d. A shell may have gaps between its marks, so its centre is a mean and needn't be a level. Weight in a distant band can pull a mark far out, and the centre too.", "Densities of states are of both spins, and are converged to about 5%, except beside narrow peaks and in dips. Those at the Fermi level are averaged over about 0.1 eV, so beside a steep edge they take in its tail.", "The rest of the states lies in shells that aren't named, such as most elements' outer s, or in no orbital, as between the atoms. Most metals' empty p shells aren't projected on, so their neighbours' counts and shares take in part of that weight.", "These states are calculated without spin–orbit coupling, which would split W 5d."], "structure": {"cell": {"a": 3.85, "c": 15.123}, "sites": [["W", "2a", 0, 0, 0], ["W", "4e", 0, 0, 0.2539], ["Ni", "2b", 0, 0, 0.5], ["Rh", "8g", 0, 0.5, 0.1206]], "relaxed_in": "r²SCAN", "starting_structure": "a calculated one from the Alexandria database"}, "values": {"filled_shells": {"W 5d": {"electrons_per_atom": 4.8, "centre_eV": -3.24, "lower_mark_eV": -5.7, "upper_mark_eV": -0.8}, "Ni 3d": {"electrons_per_atom": 8.8, "centre_eV": -1.84, "lower_mark_eV": -4.0, "upper_mark_eV": -0.5}, "Rh 4d": {"electrons_per_atom": 8.2, "centre_eV": -3.4, "lower_mark_eV": -5.6, "upper_mark_eV": -1.1}}, "states_at_the_fermi_level_per_eV_per_atom": 0.65, "mean_states_per_eV_per_atom_in_ranges_from_the_fermi_level": {"−1.5 to 0 eV": 1.05, "−0.3 to 0 eV": 0.79, "0 to 0.3 eV": 0.66, "0 to 1.5 eV": 0.75}, "shares_at_the_fermi_level_percent": {"Rh 4d": 37, "W 5d": 36, "Ni 3d": 19, "the rest": 8}, "states_at_the_fermi_level_per_eV_per_atom_of_its_element": {"W 5d": 0.63, "Ni 3d": 0.98, "Rh 4d": 0.47}}, "ground_state": {"method": "r²SCAN", "program": "our DFT code", "energy_above_hull_meV_per_atom": 63, "magnetic_order": "none"}, "notes_on_the_results": {"notes": ["Within 1.5 eV of the Fermi level the density of states, per eV and atom and averaged over about 0.1 eV, is highest (1.62) at −1.40 eV. Within 1.5 eV of the Fermi level it is lowest (0.43) at +0.65 eV."]}, "run_times": {"this_property": ["Our DFT code, r²SCAN single point with density of states (8 atoms, 10×10×10 k-mesh, 18×18×18 k-mesh for the density of states): 24 s on 16 vCPUs (AMD EPYC)."]}}